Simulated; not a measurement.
{"material": "amorphous Zn₀.₆Ti₀.₄O₁.₄ on 4H-SiC", "family": "amorphous insulators on GaN and silicon carbide", "design": {"channel": "4H-SiC", "host": "Zn", "guest": "Ti", "share": 0.4, "nitrogen": 0}, "what": "one periodic stack of amorphous Zn₀.₆Ti₀.₄O₁.₄ and 4H-SiC(0001), with two interfaces", "formula": "Ti18Zn27C120H24O75Si120", "method": "Quenched from the melt with the learned potential PET-MAD, and partly relaxed in r²SCAN with the channel's inner planes held. The barriers use this stack's line-up, HSE06 edges for the channel, and dielectric-dependent PBE0 edges for the vibrating glass. The channel is two mirrored halves, whose backs are capped with hydrogen and face each other across a gap.", "check_against_measurements": {"summary": "Barriers for holes were compared with 18 photoemission values from three groups, mostly of simple oxides on GaN. A change of insulator within one group's values was 0.63 eV off, against 1.03 eV for predicting no change, but among the metal oxides alone it was hardly better than predicting no change. Barriers for electrons failed the same check (1.6 eV off, no better than no change), and oxynitrides, the interface's own dipole and the other properties are unchecked.", "properties": {"barrier for holes": {"bar": "missed, with an error in a change of 0.63 eV, where 0.5 was allowed and predicting no change gives 1.03", "least_change_taken_as_resolved": "0.65 eV"}}, "failed": {"barrier for electrons": "an error in a change of 1.63 eV, against a bar of 0.50 and 1.60 for predicting no change"}}, "known_limit": "Against 12 measured cases on GaN and SiC, ten of this method's conduction edges were within about 0.8 eV, as often high as low. MgO's was about 3 eV too low, and that of an oxide of Al and Ti 1.5 eV too high. So a change in the barrier for electrons between insulators was no better than predicting none.", "caveats": ["By our own rule, a cell is partly crystallised if its cations' strongest Bragg peak is over half a perfect crystal's. Glassy ones have 0.15 to 0.4 of it, and some lie between.", "The hybrid's gaps of these glasses can miss those of real films by about 2 eV either way. Silica's is 9.9 eV against a measured 8.9 (Afanas'ev and Stesmans, 2000), and MgO's barriers on GaN are 2.3 eV for holes and 0.1 for electrons, against a measured 1.2 and 2.8 (Supardan and colleagues, 2019)."], "quench_ps": 13.8, "partly_crystallised": false, "strongest_bragg_peak_of_the_cations": 0.307, "barriers_ev": {"electrons": 0.192, "holes": 1.473}, "r2scan_gap_at_one_k_point_ev": 1.571, "largest_force_left_ev_angstrom": 0.905, "structure_from_learned_potential": {"lattice_angstrom": [[9.228, 5.328, 0.0], [-9.228, 5.328, 0.0], [0.0, 0.0, 45.031]], "sites_fractional": [["Si", 0.9988, 0.502, 0.609], ["Si", 0.1653, 0.8385, 0.6092], ["Si", 0.0015, 0.0033, 0.6086], ["Si", 0.1655, 0.3402, 0.6077], ["Si", 0.3371, 0.6744, 0.6083], ["Si", 0.3337, 0.1729, 0.6079], ["Si", 0.4996, 0.5042, 0.6078], ["Si", 0.6687, 0.839, 0.6091], ["Si", 0.4978, 0.0032, 0.6086], ["Si", 0.6626, 0.3358, 0.6095], ["Si", 0.836, 0.6726, 0.6086], ["Si", 0.8323, 0.1665, 0.6082], ["C", 0.1663, 0.6705, 0.5956], ["C", 0.3316, 0.0041, 0.5947], ["C", 0.1662, 0.1716, 0.5949], ["C", 0.3337, 0.5053, 0.5943], ["C", 0.5025, 0.8388, 0.5945], ["C", 0.4993, 0.3371, 0.5941], ["C", 0.668, 0.671, 0.5952], ["C", 0.835, 0.002, 0.5945], ["C", 0.6657, 0.1701, 0.5953], ["C", 0.8322, 0.5027, 0.5956], ["C", 0.0001, 0.8371, 0.5943], ["C", 0.9977, 0.3363, 0.5942], ["Si", 0.1664, 0.6673, 0.5531], ["Si", 0.3329, 0.0005, 0.5528], ["Si", 0.1664, 0.1673, 0.5527], ["Si", 0.3333, 0.5009, 0.5526], ["Si", 0.5006, 0.8343, 0.5527], ["Si", 0.4999, 0.3337, 0.5525], ["Si", 0.667, 0.6675, 0.5529], ["Si", 0.8335, 0.0, 0.5527], ["Si", 0.6664, 0.1674, 0.5531], ["Si", 0.833, 0.5003, 0.5531], ["Si", 0.9999, 0.8339, 0.5526], ["Si", 0.9994, 0.3339, 0.5526], ["C", 0.1667, 0.5, 0.5388], ["C", 0.3333, 0.8333, 0.5388], ["C", 0.1667, 1.0, 0.5388], ["C", 0.3333, 0.3333, 0.5388], ["C", 0.5, 0.6667, 0.5388], ["C", 0.5, 0.1667, 0.5388], ["C", 0.6667, 0.5, 0.5388], ["C", 0.8333, 0.8333, 0.5388], ["C", 0.6667, 1.0, 0.5388], ["C", 0.8333, 0.3333, 0.5388], ["C", 0.0, 0.6667, 0.5388], ["C", 0.0, 0.1667, 0.5388], ["Si", 0.1667, 0.5, 0.4967], ["Si", 0.3333, 0.8333, 0.4967], ["Si", 0.1667, 1.0, 0.4967], ["Si", 0.3333, 0.3333, 0.4967], ["Si", 0.5, 0.6667, 0.4967], ["Si", 0.5, 0.1667, 0.4967], ["Si", 0.6667, 0.5, 0.4967], ["Si", 0.8333, 0.8333, 0.4967], ["Si", 0.6667, 1.0, 0.4967], ["Si", 0.8333, 0.3333, 0.4967], ["Si", 0.0, 0.6667, 0.4967], ["Si", 0.0, 0.1667, 0.4967], ["C", 0.1667, 0.6667, 0.4827], ["C", 0.3333, 0.0, 0.4827], ["C", 0.1667, 0.1667, 0.4827], ["C", 0.3333, 0.5, 0.4827], ["C", 0.5, 0.8333, 0.4827], ["C", 0.5, 0.3333, 0.4827], ["C", 0.6667, 0.6667, 0.4827], ["C", 0.8333, 0.0, 0.4827], ["C", 0.6667, 0.1667, 0.4827], ["C", 0.8333, 0.5, 0.4827], ["C", 0.0, 0.8333, 0.4827], ["C", 0.0, 0.3333, 0.4827], ["Si", 0.1667, 0.6667, 0.4408], ["Si", 0.3333, 0.0, 0.4408], ["Si", 0.1667, 0.1667, 0.4408], ["Si", 0.3333, 0.5, 0.4408], ["Si", 0.5, 0.8333, 0.4408], ["Si", 0.5, 0.3333, 0.4408], ["Si", 0.6667, 0.6667, 0.4408], ["Si", 0.8333, 0.0, 0.4408], ["Si", 0.6667, 0.1667, 0.4408], ["Si", 0.8333, 0.5, 0.4408], ["Si", 0.0, 0.8333, 0.4408], ["Si", 0.0, 0.3333, 0.4408], ["C", 1.0, 0.5, 0.427], ["C", 0.1667, 0.8333, 0.427], ["C", 0.0, 0.0, 0.427], ["C", 0.1667, 0.3333, 0.427], ["C", 0.3333, 0.6667, 0.427], ["C", 0.3333, 0.1667, 0.427], ["C", 0.5, 0.5, 0.427], ["C", 0.6667, 0.8333, 0.427], ["C", 0.5, 1.0, 0.427], ["C", 0.6667, 0.3333, 0.427], ["C", 0.8333, 0.6667, 0.427], ["C", 0.8333, 0.1667, 0.427], ["Si", 1.0, 0.5, 0.3849], ["Si", 0.1667, 0.8333, 0.3849], ["Si", 0.0, 0.0, 0.3849], ["Si", 0.1667, 0.3333, 0.3849], ["Si", 0.3333, 0.6667, 0.3849], ["Si", 0.3333, 0.1667, 0.3849], ["Si", 0.5, 0.5, 0.3849], ["Si", 0.6667, 0.8333, 0.3849], ["Si", 0.5, 1.0, 0.3849], ["Si", 0.6667, 0.3333, 0.3849], ["Si", 0.8333, 0.6667, 0.3849], ["Si", 0.8333, 0.1667, 0.3849], ["C", 0.1667, 0.6667, 0.3709], ["C", 0.3333, 0.0, 0.3709], ["C", 0.1667, 0.1667, 0.3709], ["C", 0.3333, 0.5, 0.3709], ["C", 0.5, 0.8333, 0.3709], ["C", 0.5, 0.3333, 0.3709], ["C", 0.6667, 0.6667, 0.3709], ["C", 0.8333, 0.0, 0.3709], ["C", 0.6667, 0.1667, 0.3709], ["C", 0.8333, 0.5, 0.3709], ["C", 0.0, 0.8333, 0.3709], ["C", 0.0, 0.3333, 0.3709], ["H", 0.1667, 0.6667, 0.3471], ["H", 0.3333, 0.0, 0.3471], ["H", 0.1667, 0.1667, 0.3471], ["H", 0.3333, 0.5, 0.3471], ["H", 0.5, 0.8333, 0.3471], ["H", 0.5, 0.3333, 0.3471], ["H", 0.6667, 0.6667, 0.3471], ["H", 0.8333, 0.0, 0.3471], ["H", 0.6667, 0.1667, 0.3471], ["H", 0.8333, 0.5, 0.3471], ["H", 0.0, 0.8333, 0.3471], ["H", 0.0, 0.3333, 0.3471], ["Si", 0.9998, 0.4987, 0.0016], ["Si", 0.1681, 0.8334, 0.0009], ["Si", 0.0049, 0.0017, 0.0002], ["Si", 0.1694, 0.3306, 0.9999], ["Si", 0.3345, 0.669, 0.0002], ["Si", 0.3351, 0.1707, 0.0023], ["Si", 0.5009, 0.5024, 0.0009], ["Si", 0.6644, 0.8354, 0.9985], ["Si", 0.5005, 0.0054, 0.9987], ["Si", 0.6644, 0.3324, 0.001], ["Si", 0.8351, 0.6701, 0.9996], ["Si", 0.836, 0.1699, 0.9982], ["C", 0.1673, 0.6662, 0.0144], ["C", 0.3339, 0.0016, 0.014], ["C", 0.1672, 0.1669, 0.0152], ["C", 0.333, 0.501, 0.0136], ["C", 0.4996, 0.8367, 0.0134], ["C", 0.5014, 0.3364, 0.0153], ["C", 0.6687, 0.6705, 0.0136], ["C", 0.835, 0.0014, 0.0121], ["C", 0.6693, 0.168, 0.0137], ["C", 0.8331, 0.5013, 0.0135], ["C", 0.0009, 0.8339, 0.0139], ["C", 0.0021, 0.3328, 0.0135], ["Si", 0.1671, 0.6666, 0.0562], ["Si", 0.3337, 0.0001, 0.056], ["Si", 0.1664, 0.1666, 0.0565], ["Si", 0.3331, 0.5002, 0.0558], ["Si", 0.5, 0.8342, 0.0555], ["Si", 0.5004, 0.334, 0.0566], ["Si", 0.6672, 0.6678, 0.0556], ["Si", 0.8333, 0.0002, 0.0551], ["Si", 0.6672, 0.1665, 0.0556], ["Si", 0.833, 0.5003, 0.0559], ["Si", 0.9998, 0.8334, 0.056], ["Si", 0.0002, 0.3328, 0.0558], ["C", 0.1667, 0.5, 0.0698], ["C", 0.3333, 0.8333, 0.0698], ["C", 0.1667, 1.0, 0.0698], ["C", 0.3333, 0.3333, 0.0698], ["C", 0.5, 0.6667, 0.0698], ["C", 0.5, 0.1667, 0.0698], ["C", 0.6667, 0.5, 0.0698], ["C", 0.8333, 0.8333, 0.0698], ["C", 0.6667, 1.0, 0.0698], ["C", 0.8333, 0.3333, 0.0698], ["C", 0.0, 0.6667, 0.0698], ["C", 0.0, 0.1667, 0.0698], ["Si", 0.1667, 0.5, 0.1118], ["Si", 0.3333, 0.8333, 0.1118], ["Si", 0.1667, 1.0, 0.1118], ["Si", 0.3333, 0.3333, 0.1118], ["Si", 0.5, 0.6667, 0.1118], ["Si", 0.5, 0.1667, 0.1118], ["Si", 0.6667, 0.5, 0.1118], ["Si", 0.8333, 0.8333, 0.1118], ["Si", 0.6667, 1.0, 0.1118], ["Si", 0.8333, 0.3333, 0.1118], ["Si", 0.0, 0.6667, 0.1118], ["Si", 0.0, 0.1667, 0.1118], ["C", 0.1667, 0.6667, 0.1258], ["C", 0.3333, 0.0, 0.1258], ["C", 0.1667, 0.1667, 0.1258], ["C", 0.3333, 0.5, 0.1258], ["C", 0.5, 0.8333, 0.1258], ["C", 0.5, 0.3333, 0.1258], ["C", 0.6667, 0.6667, 0.1258], ["C", 0.8333, 0.0, 0.1258], ["C", 0.6667, 0.1667, 0.1258], ["C", 0.8333, 0.5, 0.1258], ["C", 0.0, 0.8333, 0.1258], ["C", 0.0, 0.3333, 0.1258], ["Si", 0.1667, 0.6667, 0.1678], ["Si", 0.3333, 0.0, 0.1678], ["Si", 0.1667, 0.1667, 0.1678], ["Si", 0.3333, 0.5, 0.1678], ["Si", 0.5, 0.8333, 0.1678], ["Si", 0.5, 0.3333, 0.1678], ["Si", 0.6667, 0.6667, 0.1678], ["Si", 0.8333, 0.0, 0.1678], ["Si", 0.6667, 0.1667, 0.1678], ["Si", 0.8333, 0.5, 0.1678], ["Si", 0.0, 0.8333, 0.1678], ["Si", 0.0, 0.3333, 0.1678], ["C", 1.0, 0.5, 0.1816], ["C", 0.1667, 0.8333, 0.1816], ["C", 0.0, 0.0, 0.1816], ["C", 0.1667, 0.3333, 0.1816], ["C", 0.3333, 0.6667, 0.1816], ["C", 0.3333, 0.1667, 0.1816], ["C", 0.5, 0.5, 0.1816], ["C", 0.6667, 0.8333, 0.1816], ["C", 0.5, 1.0, 0.1816], ["C", 0.6667, 0.3333, 0.1816], ["C", 0.8333, 0.6667, 0.1816], ["C", 0.8333, 0.1667, 0.1816], ["Si", 1.0, 0.5, 0.2237], ["Si", 0.1667, 0.8333, 0.2237], ["Si", 0.0, 0.0, 0.2237], ["Si", 0.1667, 0.3333, 0.2237], ["Si", 0.3333, 0.6667, 0.2237], ["Si", 0.3333, 0.1667, 0.2237], ["Si", 0.5, 0.5, 0.2237], ["Si", 0.6667, 0.8333, 0.2237], ["Si", 0.5, 1.0, 0.2237], ["Si", 0.6667, 0.3333, 0.2237], ["Si", 0.8333, 0.6667, 0.2237], ["Si", 0.8333, 0.1667, 0.2237], ["C", 0.1667, 0.6667, 0.2377], ["C", 0.3333, 0.0, 0.2377], ["C", 0.1667, 0.1667, 0.2377], ["C", 0.3333, 0.5, 0.2377], ["C", 0.5, 0.8333, 0.2377], ["C", 0.5, 0.3333, 0.2377], ["C", 0.6667, 0.6667, 0.2377], ["C", 0.8333, 0.0, 0.2377], ["C", 0.6667, 0.1667, 0.2377], ["C", 0.8333, 0.5, 0.2377], ["C", 0.0, 0.8333, 0.2377], ["C", 0.0, 0.3333, 0.2377], ["H", 0.1667, 0.6667, 0.2614], ["H", 0.3333, 0.0, 0.2614], ["H", 0.1667, 0.1667, 0.2614], ["H", 0.3333, 0.5, 0.2614], ["H", 0.5, 0.8333, 0.2614], ["H", 0.5, 0.3333, 0.2614], ["H", 0.6667, 0.6667, 0.2614], ["H", 0.8333, 0.0, 0.2614], ["H", 0.6667, 0.1667, 0.2614], ["H", 0.8333, 0.5, 0.2614], ["H", 0.0, 0.8333, 0.2614], ["H", 0.0, 0.3333, 0.2614], ["Zn", 0.6725, 0.0177, 0.9398], ["Ti", 0.1693, 0.1446, 0.9377], ["O", 0.2152, 0.117, 0.8119], ["O", 0.9988, 0.1962, 0.6945], ["O", 0.5008, 0.5044, 0.6442], ["O", 0.9763, 0.3559, 0.7471], ["Zn", 0.7547, 0.0171, 0.8312], ["O", 0.6475, 0.8365, 0.9624], ["O", 0.247, 0.8234, 0.8679], ["O", 0.5406, 0.6164, 0.9032], ["O", 0.7395, 0.662, 0.8641], ["O", 0.7846, 0.2108, 0.8543], ["Zn", 0.4945, 0.6597, 0.9413], ["Zn", 0.6453, 0.7886, 0.8773], ["Zn", 0.3921, 0.2373, 0.8311], ["O", 0.4713, 0.8741, 0.7544], ["O", 0.0035, 0.9971, 0.7672], ["O", 0.1343, 0.6833, 0.7528], ["Ti", 0.4751, 0.3593, 0.6729], ["Ti", 0.5897, 0.1538, 0.8724], ["O", 0.1677, 0.3078, 0.9636], ["Ti", 0.9798, 0.529, 0.7265], ["O", 0.4816, 0.9963, 0.6444], ["Zn", 0.0213, 0.3268, 0.9389], ["O", 0.8329, 0.3859, 0.698], ["O", 0.8332, 0.5326, 0.7483], ["Ti", 0.496, 0.2025, 0.9361], ["Zn", 0.1991, 0.5309, 0.6652], ["Ti", 0.6487, 0.2142, 0.7095], ["O", 0.6789, 0.7339, 0.7492], ["Zn", 0.3424, 0.1993, 0.7332], ["O", 0.1513, 0.5183, 0.9145], ["Ti", 0.8265, 0.3865, 0.8416], ["O", 0.8565, 0.8576, 0.6931], ["O", 0.8987, 0.0008, 0.8528], ["O", 0.0178, 0.7007, 0.702], ["O", 0.5427, 0.7585, 0.6992], ["O", 0.0003, 0.7845, 0.8056], ["O", 0.0039, 0.4952, 0.9646], ["Zn", 0.9708, 0.6208, 0.7839], ["O", 0.8385, 0.6737, 0.9626], ["O", 0.157, 0.8511, 0.6455], ["O", 0.7799, 0.0167, 0.7354], ["O", 0.3097, 0.123, 0.9168], ["Ti", 0.1518, 0.6429, 0.9431], ["O", 0.6537, 0.2204, 0.7496], ["O", 0.0124, 0.0026, 0.6456], ["O", 0.3293, 0.6694, 0.963], ["O", 0.532, 0.2255, 0.8026], ["O", 0.9955, 0.4966, 0.6459], ["Ti", 0.4005, 0.8122, 0.8437], ["Ti", 0.6503, 0.3829, 0.782], ["O", 0.6719, 0.8446, 0.6455], ["Ti", 0.9323, 0.0287, 0.891], ["O", 0.2866, 0.6214, 0.857], ["O", 0.5115, 0.3832, 0.7528], ["Ti", 0.5822, 0.4934, 0.8784], ["Zn", 0.8802, 0.903, 0.7362], ["Zn", 0.6437, 0.6876, 0.6731], ["O", 0.674, 0.3736, 0.8617], ["O", 0.8399, 0.4292, 0.8012], ["Zn", 0.3402, 0.0208, 0.668], ["Zn", 0.378, 0.4431, 0.7661], ["O", 0.8335, 0.154, 0.644], ["Ti", 0.0058, 0.8465, 0.6738], ["O", 0.6476, 0.3307, 0.9648], ["Zn", 0.5008, 0.5899, 0.8198], ["O", 0.5705, 0.7819, 0.8372], ["Ti", 0.6064, 0.8497, 0.7353], ["Ti", 0.2001, 0.8537, 0.7234], ["O", 0.851, 0.6851, 0.6457], ["Zn", 0.3173, 0.715, 0.7763], ["Zn", 0.1501, 0.1865, 0.6674], ["O", 0.6583, 0.5403, 0.8016], ["O", 0.338, 0.1841, 0.9662], ["Zn", 0.518, 0.0346, 0.7859], ["O", 0.2612, 1.0, 0.7533], ["O", 0.5036, 0.5094, 0.9649], ["O", 0.6552, 0.0696, 0.6936], ["O", 0.4138, 0.1303, 0.8636], ["O", 0.346, 0.6836, 0.6446], ["O", 0.3366, 0.1851, 0.6449], ["O", 0.9847, 0.5349, 0.8576], ["Zn", 0.6703, 0.5142, 0.9452], ["O", 0.5434, 0.969, 0.8644], ["O", 0.1547, 0.9809, 0.6972], ["Zn", 0.81, 0.5082, 0.667], ["O", 0.2184, 0.2865, 0.7458], ["O", 0.5998, 0.1416, 0.9131], ["O", 0.0633, 0.2023, 0.9122], ["O", 0.6502, 0.3433, 0.6458], ["O", 0.4502, 0.4293, 0.849], ["O", 0.8431, 0.1787, 0.9616], ["Zn", 0.4801, 0.853, 0.6715], ["Zn", 0.2365, 0.9812, 0.8841], ["O", 0.0846, 0.7101, 0.9138], ["O", 0.5636, 0.3777, 0.9144], ["Zn", 0.0034, 0.8135, 0.938], ["O", 0.1604, 0.3486, 0.644], ["O", 0.4727, 0.2018, 0.6983], ["O", 0.3198, 0.3351, 0.6917], ["O", 0.0476, 0.9542, 0.9057], ["O", 0.0308, 0.0032, 0.9635], ["O", 0.3351, 0.8746, 0.6996], ["O", 0.6428, 0.5157, 0.692], ["Ti", 0.1284, 0.973, 0.7874], ["O", 0.5058, 0.0276, 0.9627], ["Zn", 0.8153, 0.1753, 0.7631], ["Zn", 0.6701, 0.566, 0.7336], ["Zn", 0.8204, 0.6961, 0.826], ["O", 0.3649, 0.5741, 0.7893], ["O", 0.358, 0.8599, 0.8083], ["Zn", 0.8, 0.0098, 0.6775], ["Zn", 0.9264, 0.3129, 0.6696], ["Ti", 0.1472, 0.6279, 0.879], ["O", 0.7099, 0.0742, 0.7964], ["Ti", 0.1023, 0.3269, 0.7234], ["O", 0.1416, 0.5022, 0.7055], ["O", 0.1618, 0.8154, 0.9648], ["O", 0.7526, 0.9515, 0.9063]]}, "structure_after_r2scan": {"lattice_angstrom": [[9.228, 5.328, 0.0], [-9.228, 5.328, 0.0], [0.0, 0.0, 45.031]], "sites_fractional": [["Si", 0.9964, 0.5009, 0.6089], ["Si", 0.1634, 0.8359, 0.6092], ["Si", 0.9995, 0.0007, 0.6088], ["Si", 0.1643, 0.3374, 0.608], ["Si", 0.3331, 0.6683, 0.6095], ["Si", 0.3326, 0.1702, 0.608], ["Si", 0.4993, 0.5021, 0.6075], ["Si", 0.6665, 0.8365, 0.6088], ["Si", 0.4966, 0.0002, 0.6091], ["Si", 0.6609, 0.3335, 0.6088], ["Si", 0.8344, 0.6704, 0.6084], ["Si", 0.8312, 0.1668, 0.6088], ["C", 0.1655, 0.6687, 0.5959], ["C", 0.3311, 0.0019, 0.595], ["C", 0.1651, 0.1691, 0.5951], ["C", 0.3323, 0.5022, 0.5946], ["C", 0.499, 0.8348, 0.595], ["C", 0.4975, 0.3348, 0.5939], ["C", 0.6669, 0.6695, 0.595], ["C", 0.8334, 0.0014, 0.5948], ["C", 0.6642, 0.1676, 0.5954], ["C", 0.8301, 0.5011, 0.595], ["C", 0.9988, 0.8352, 0.5943], ["C", 0.9973, 0.335, 0.5945], ["Si", 0.1665, 0.6671, 0.5533], ["Si", 0.3329, 0.0002, 0.5529], ["Si", 0.1662, 0.1669, 0.5528], ["Si", 0.333, 0.5005, 0.5527], ["Si", 0.4998, 0.8335, 0.553], ["Si", 0.4995, 0.3333, 0.5524], ["Si", 0.6669, 0.6673, 0.5528], ["Si", 0.8334, 0.0001, 0.5529], ["Si", 0.6662, 0.1667, 0.5531], ["Si", 0.8326, 0.5, 0.5529], ["Si", 0.9997, 0.8336, 0.5526], ["Si", 0.9994, 0.3336, 0.5528], ["C", 0.1667, 0.5, 0.5388], ["C", 0.3333, 0.8333, 0.5388], ["C", 0.1667, 1.0, 0.5388], ["C", 0.3333, 0.3333, 0.5388], ["C", 0.5, 0.6667, 0.5388], ["C", 0.5, 0.1667, 0.5388], ["C", 0.6667, 0.5, 0.5388], ["C", 0.8333, 0.8333, 0.5388], ["C", 0.6667, 1.0, 0.5388], ["C", 0.8333, 0.3333, 0.5388], ["C", 0.0, 0.6667, 0.5388], ["C", 0.0, 0.1667, 0.5388], ["Si", 0.1667, 0.5, 0.4967], ["Si", 0.3333, 0.8333, 0.4967], ["Si", 0.1667, 1.0, 0.4967], ["Si", 0.3333, 0.3333, 0.4967], ["Si", 0.5, 0.6667, 0.4967], ["Si", 0.5, 0.1667, 0.4967], ["Si", 0.6667, 0.5, 0.4967], ["Si", 0.8333, 0.8333, 0.4967], ["Si", 0.6667, 1.0, 0.4967], ["Si", 0.8333, 0.3333, 0.4967], ["Si", 0.0, 0.6667, 0.4967], ["Si", 0.0, 0.1667, 0.4967], ["C", 0.1667, 0.6667, 0.4827], ["C", 0.3333, 0.0, 0.4827], ["C", 0.1667, 0.1667, 0.4827], ["C", 0.3333, 0.5, 0.4827], ["C", 0.5, 0.8333, 0.4827], ["C", 0.5, 0.3333, 0.4827], ["C", 0.6667, 0.6667, 0.4827], ["C", 0.8333, 0.0, 0.4827], ["C", 0.6667, 0.1667, 0.4827], ["C", 0.8333, 0.5, 0.4827], ["C", 0.0, 0.8333, 0.4827], ["C", 0.0, 0.3333, 0.4827], ["Si", 0.1667, 0.6667, 0.4408], ["Si", 0.3333, 0.0, 0.4408], ["Si", 0.1667, 0.1667, 0.4408], ["Si", 0.3333, 0.5, 0.4408], ["Si", 0.5, 0.8333, 0.4408], ["Si", 0.5, 0.3333, 0.4408], ["Si", 0.6667, 0.6667, 0.4408], ["Si", 0.8333, 0.0, 0.4408], ["Si", 0.6667, 0.1667, 0.4408], ["Si", 0.8333, 0.5, 0.4408], ["Si", 0.0, 0.8333, 0.4408], ["Si", 0.0, 0.3333, 0.4408], ["C", 1.0, 0.5, 0.427], ["C", 0.1667, 0.8333, 0.427], ["C", 0.0, 0.0, 0.427], ["C", 0.1667, 0.3333, 0.427], ["C", 0.3333, 0.6667, 0.427], ["C", 0.3333, 0.1667, 0.427], ["C", 0.5, 0.5, 0.427], ["C", 0.6667, 0.8333, 0.427], ["C", 0.5, 1.0, 0.427], ["C", 0.6667, 0.3333, 0.427], ["C", 0.8333, 0.6667, 0.427], ["C", 0.8333, 0.1667, 0.427], ["Si", 1.0, 0.5, 0.3849], ["Si", 0.1667, 0.8333, 0.3849], ["Si", 0.0, 0.0, 0.3849], ["Si", 0.1667, 0.3333, 0.3849], ["Si", 0.3333, 0.6667, 0.3849], ["Si", 0.3333, 0.1667, 0.3849], ["Si", 0.5, 0.5, 0.3849], ["Si", 0.6667, 0.8333, 0.3849], ["Si", 0.5, 1.0, 0.3849], ["Si", 0.6667, 0.3333, 0.3849], ["Si", 0.8333, 0.6667, 0.3849], ["Si", 0.8333, 0.1667, 0.3849], ["C", 0.1667, 0.6667, 0.3709], ["C", 0.3333, 0.0, 0.3709], ["C", 0.1667, 0.1667, 0.3709], ["C", 0.3333, 0.5, 0.3709], ["C", 0.5, 0.8333, 0.3709], ["C", 0.5, 0.3333, 0.3709], ["C", 0.6667, 0.6667, 0.3709], ["C", 0.8333, 0.0, 0.3709], ["C", 0.6667, 0.1667, 0.3709], ["C", 0.8333, 0.5, 0.3709], ["C", 0.0, 0.8333, 0.3709], ["C", 0.0, 0.3333, 0.3709], ["H", 0.1667, 0.6667, 0.3471], ["H", 0.3333, 0.0, 0.3471], ["H", 0.1667, 0.1667, 0.3471], ["H", 0.3333, 0.5, 0.3471], ["H", 0.5, 0.8333, 0.3471], ["H", 0.5, 0.3333, 0.3471], ["H", 0.6667, 0.6667, 0.3471], ["H", 0.8333, 0.0, 0.3471], ["H", 0.6667, 0.1667, 0.3471], ["H", 0.8333, 0.5, 0.3471], ["H", 0.0, 0.8333, 0.3471], ["H", 0.0, 0.3333, 0.3471], ["Si", 0.9982, 0.4976, 0.0011], ["Si", 0.1654, 0.8311, 0.0009], ["Si", 0.0026, 0.9994, 0.0002], ["Si", 0.1676, 0.3296, 0.9998], ["Si", 0.3329, 0.6676, 0.0001], ["Si", 0.3335, 0.1698, 0.0024], ["Si", 0.4997, 0.5007, 0.0007], ["Si", 0.6628, 0.8335, 0.9985], ["Si", 0.4979, 0.0037, 0.999], ["Si", 0.6621, 0.3296, 0.0006], ["Si", 0.8324, 0.6673, 0.9991], ["Si", 0.8336, 0.168, 0.9979], ["C", 0.1658, 0.6647, 0.0144], ["C", 0.3315, 0.0, 0.014], ["C", 0.1653, 0.1655, 0.015], ["C", 0.3319, 0.4997, 0.0134], ["C", 0.498, 0.8354, 0.0133], ["C", 0.5003, 0.3351, 0.0152], ["C", 0.6672, 0.6689, 0.0134], ["C", 0.8335, 0.0001, 0.0119], ["C", 0.6674, 0.1661, 0.0136], ["C", 0.8312, 0.4991, 0.0131], ["C", 0.9985, 0.8318, 0.0137], ["C", 0.0003, 0.3317, 0.0132], ["Si", 0.1668, 0.6662, 0.0562], ["Si", 0.3332, 0.9997, 0.056], ["Si", 0.1661, 0.1664, 0.0564], ["Si", 0.3328, 0.4998, 0.0557], ["Si", 0.4996, 0.8339, 0.0555], ["Si", 0.5003, 0.3339, 0.0565], ["Si", 0.6671, 0.6674, 0.0555], ["Si", 0.8331, 0.9999, 0.055], ["Si", 0.6669, 0.1663, 0.0556], ["Si", 0.8326, 0.4998, 0.0556], ["Si", 0.9993, 0.8329, 0.0559], ["Si", 0.9998, 0.3325, 0.0556], ["C", 0.1667, 0.5, 0.0698], ["C", 0.3333, 0.8333, 0.0698], ["C", 0.1667, 1.0, 0.0698], ["C", 0.3333, 0.3333, 0.0698], ["C", 0.5, 0.6667, 0.0698], ["C", 0.5, 0.1667, 0.0698], ["C", 0.6667, 0.5, 0.0698], ["C", 0.8333, 0.8333, 0.0698], ["C", 0.6667, 1.0, 0.0698], ["C", 0.8333, 0.3333, 0.0698], ["C", 0.0, 0.6667, 0.0698], ["C", 0.0, 0.1667, 0.0698], ["Si", 0.1667, 0.5, 0.1118], ["Si", 0.3333, 0.8333, 0.1118], ["Si", 0.1667, 1.0, 0.1118], ["Si", 0.3333, 0.3333, 0.1118], ["Si", 0.5, 0.6667, 0.1118], ["Si", 0.5, 0.1667, 0.1118], ["Si", 0.6667, 0.5, 0.1118], ["Si", 0.8333, 0.8333, 0.1118], ["Si", 0.6667, 1.0, 0.1118], ["Si", 0.8333, 0.3333, 0.1118], ["Si", 0.0, 0.6667, 0.1118], ["Si", 0.0, 0.1667, 0.1118], ["C", 0.1667, 0.6667, 0.1258], ["C", 0.3333, 0.0, 0.1258], ["C", 0.1667, 0.1667, 0.1258], ["C", 0.3333, 0.5, 0.1258], ["C", 0.5, 0.8333, 0.1258], ["C", 0.5, 0.3333, 0.1258], ["C", 0.6667, 0.6667, 0.1258], ["C", 0.8333, 0.0, 0.1258], ["C", 0.6667, 0.1667, 0.1258], ["C", 0.8333, 0.5, 0.1258], ["C", 0.0, 0.8333, 0.1258], ["C", 0.0, 0.3333, 0.1258], ["Si", 0.1667, 0.6667, 0.1678], ["Si", 0.3333, 0.0, 0.1678], ["Si", 0.1667, 0.1667, 0.1678], ["Si", 0.3333, 0.5, 0.1678], ["Si", 0.5, 0.8333, 0.1678], ["Si", 0.5, 0.3333, 0.1678], ["Si", 0.6667, 0.6667, 0.1678], ["Si", 0.8333, 0.0, 0.1678], ["Si", 0.6667, 0.1667, 0.1678], ["Si", 0.8333, 0.5, 0.1678], ["Si", 0.0, 0.8333, 0.1678], ["Si", 0.0, 0.3333, 0.1678], ["C", 1.0, 0.5, 0.1816], ["C", 0.1667, 0.8333, 0.1816], ["C", 0.0, 0.0, 0.1816], ["C", 0.1667, 0.3333, 0.1816], ["C", 0.3333, 0.6667, 0.1816], ["C", 0.3333, 0.1667, 0.1816], ["C", 0.5, 0.5, 0.1816], ["C", 0.6667, 0.8333, 0.1816], ["C", 0.5, 1.0, 0.1816], ["C", 0.6667, 0.3333, 0.1816], ["C", 0.8333, 0.6667, 0.1816], ["C", 0.8333, 0.1667, 0.1816], ["Si", 1.0, 0.5, 0.2237], ["Si", 0.1667, 0.8333, 0.2237], ["Si", 0.0, 0.0, 0.2237], ["Si", 0.1667, 0.3333, 0.2237], ["Si", 0.3333, 0.6667, 0.2237], ["Si", 0.3333, 0.1667, 0.2237], ["Si", 0.5, 0.5, 0.2237], ["Si", 0.6667, 0.8333, 0.2237], ["Si", 0.5, 1.0, 0.2237], ["Si", 0.6667, 0.3333, 0.2237], ["Si", 0.8333, 0.6667, 0.2237], ["Si", 0.8333, 0.1667, 0.2237], ["C", 0.1667, 0.6667, 0.2377], ["C", 0.3333, 0.0, 0.2377], ["C", 0.1667, 0.1667, 0.2377], ["C", 0.3333, 0.5, 0.2377], ["C", 0.5, 0.8333, 0.2377], ["C", 0.5, 0.3333, 0.2377], ["C", 0.6667, 0.6667, 0.2377], ["C", 0.8333, 0.0, 0.2377], ["C", 0.6667, 0.1667, 0.2377], ["C", 0.8333, 0.5, 0.2377], ["C", 0.0, 0.8333, 0.2377], ["C", 0.0, 0.3333, 0.2377], ["H", 0.1667, 0.6667, 0.2614], ["H", 0.3333, 0.0, 0.2614], ["H", 0.1667, 0.1667, 0.2614], ["H", 0.3333, 0.5, 0.2614], ["H", 0.5, 0.8333, 0.2614], ["H", 0.5, 0.3333, 0.2614], ["H", 0.6667, 0.6667, 0.2614], ["H", 0.8333, 0.0, 0.2614], ["H", 0.6667, 0.1667, 0.2614], ["H", 0.8333, 0.5, 0.2614], ["H", 0.0, 0.8333, 0.2614], ["H", 0.0, 0.3333, 0.2614], ["Zn", 0.6644, 0.0113, 0.9398], ["Ti", 0.1625, 0.1466, 0.9386], ["O", 0.2024, 0.0754, 0.8111], ["O", 0.0023, 0.1765, 0.6936], ["O", 0.5035, 0.5024, 0.6439], ["O", 0.9706, 0.3475, 0.7484], ["Zn", 0.7195, 0.012, 0.8325], ["O", 0.6458, 0.8336, 0.9624], ["O", 0.2406, 0.8186, 0.8659], ["O", 0.5156, 0.6017, 0.9022], ["O", 0.718, 0.6463, 0.8642], ["O", 0.7742, 0.2082, 0.8573], ["Zn", 0.4957, 0.6573, 0.9414], ["Zn", 0.6239, 0.773, 0.8757], ["Zn", 0.3713, 0.2246, 0.8302], ["O", 0.4867, 0.8538, 0.7541], ["O", 0.0437, 0.9129, 0.7599], ["O", 0.1302, 0.6714, 0.7517], ["Ti", 0.4891, 0.3568, 0.6721], ["Ti", 0.5648, 0.1454, 0.8712], ["O", 0.1644, 0.3067, 0.9632], ["Ti", 0.9721, 0.5105, 0.7256], ["O", 0.4836, 0.9922, 0.6453], ["Zn", 0.0142, 0.3227, 0.9381], ["O", 0.8334, 0.3649, 0.6979], ["O", 0.8296, 0.5168, 0.7482], ["Ti", 0.4829, 0.1887, 0.9369], ["Zn", 0.287, 0.5155, 0.6733], ["Ti", 0.6511, 0.1896, 0.7072], ["O", 0.6857, 0.7323, 0.7457], ["Zn", 0.3591, 0.1855, 0.7352], ["O", 0.1399, 0.5127, 0.9135], ["Ti", 0.8117, 0.3787, 0.8433], ["O", 0.8546, 0.8495, 0.6928], ["O", 0.8683, 0.9895, 0.8524], ["O", 0.01, 0.6888, 0.7014], ["O", 0.5229, 0.7241, 0.6982], ["O", 0.0019, 0.755, 0.8103], ["O", 0.0035, 0.4949, 0.964], ["Zn", 0.9674, 0.605, 0.7832], ["O", 0.8336, 0.6673, 0.9619], ["O", 0.1537, 0.8481, 0.6455], ["O", 0.8065, 0.0172, 0.7418], ["O", 0.2887, 0.1051, 0.9181], ["Ti", 0.1539, 0.644, 0.9429], ["O", 0.6443, 0.2004, 0.7464], ["O", 0.0059, 0.9981, 0.6458], ["O", 0.3273, 0.6676, 0.9626], ["O", 0.5172, 0.2319, 0.8018], ["O", 0.9827, 0.4934, 0.6452], ["Ti", 0.3718, 0.8009, 0.8392], ["Ti", 0.6444, 0.3875, 0.7831], ["O", 0.6709, 0.8418, 0.6454], ["Ti", 0.9108, 0.0132, 0.8904], ["O", 0.2574, 0.6081, 0.8523], ["O", 0.5143, 0.3824, 0.7515], ["Ti", 0.5583, 0.4786, 0.8782], ["Zn", 0.8897, 0.8944, 0.7382], ["Zn", 0.6525, 0.6841, 0.6723], ["O", 0.6487, 0.3586, 0.8604], ["O", 0.8281, 0.4198, 0.8027], ["Zn", 0.3347, 0.0074, 0.6681], ["Zn", 0.3684, 0.432, 0.7617], ["O", 0.834, 0.1629, 0.645], ["Ti", 0.0005, 0.8307, 0.6743], ["O", 0.6423, 0.3222, 0.9642], ["Zn", 0.4878, 0.5787, 0.8181], ["O", 0.5387, 0.7635, 0.8368], ["Ti", 0.6209, 0.8548, 0.7306], ["Ti", 0.1941, 0.8517, 0.7241], ["O", 0.8473, 0.6806, 0.6456], ["Zn", 0.3136, 0.7, 0.7721], ["Zn", 0.1615, 0.1776, 0.6676], ["O", 0.6529, 0.5433, 0.8022], ["O", 0.3361, 0.1844, 0.9663], ["Zn", 0.5016, 0.0288, 0.7771], ["O", 0.3143, 0.9991, 0.7548], ["O", 0.5027, 0.5061, 0.9646], ["O", 0.6497, 0.0229, 0.6984], ["O", 0.388, 0.1231, 0.8646], ["O", 0.341, 0.6691, 0.6459], ["O", 0.3359, 0.1791, 0.6453], ["O", 0.9595, 0.5308, 0.8618], ["Zn", 0.6647, 0.5027, 0.9448], ["O", 0.5267, 0.9724, 0.8555], ["O", 0.1547, 0.9751, 0.6974], ["Zn", 0.8175, 0.4956, 0.6657], ["O", 0.215, 0.2614, 0.7434], ["O", 0.5712, 0.1173, 0.9114], ["O", 0.0474, 0.1866, 0.9122], ["O", 0.6447, 0.3382, 0.6451], ["O", 0.4292, 0.4157, 0.8482], ["O", 0.8373, 0.1743, 0.9611], ["Zn", 0.4815, 0.8423, 0.6708], ["Zn", 0.2125, 0.9638, 0.8846], ["O", 0.1043, 0.7259, 0.9131], ["O", 0.5493, 0.3643, 0.9142], ["Zn", 0.9989, 0.8106, 0.9377], ["O", 0.159, 0.3415, 0.6447], ["O", 0.4788, 0.1931, 0.6974], ["O", 0.336, 0.3562, 0.6891], ["O", 0.0173, 0.9265, 0.9023], ["O", 0.0273, 0.0002, 0.9631], ["O", 0.3245, 0.8595, 0.7008], ["O", 0.6546, 0.5081, 0.6908], ["Ti", 0.1587, 0.9241, 0.7902], ["O", 0.4996, 0.0242, 0.9627], ["Zn", 0.806, 0.1687, 0.7657], ["Zn", 0.6745, 0.562, 0.7318], ["Zn", 0.8205, 0.6827, 0.8283], ["O", 0.3522, 0.5556, 0.7869], ["O", 0.3127, 0.8411, 0.8035], ["Zn", 0.8216, 0.0089, 0.6718], ["Zn", 0.9788, 0.3323, 0.6664], ["Ti", 0.1357, 0.6205, 0.8785], ["O", 0.6815, 0.0796, 0.7977], ["Ti", 0.0844, 0.2973, 0.7246], ["O", 0.1377, 0.4711, 0.7046], ["O", 0.1554, 0.8102, 0.9648], ["O", 0.7287, 0.9344, 0.9054]]}, "definitions": "The barrier for holes is the channel's valence edge less the insulator's, and that for electrons is the insulator's conduction edge less the channel's. By our own rule, the glass's valence edge passes over one filled level for every 20 anions, which in oxides usually puts it 0.2 to 0.7 eV under the highest, and with nitrogen can put it further. Its conduction edge passes over up to as many empty levels that are spread over fewer than ten atoms.", "run_times": ["r²SCAN and HSE06 on the channel's crystal (8 atoms): 8 s on 16 vCPUs (Intel Xeon).", "melt, quench and vibrations of the glass with PET-MAD, 6 runs (120 atoms): 2,623 to 2,769 s each on 4 vCPUs (AMD EPYC).", "r²SCAN relaxation of the glass in the DFT code, 6 runs (120 atoms): 228 to 1,535 s each on 16 vCPUs (AMD EPYC, Intel Xeon).", "levels of the glass in the DFT code, once with HSE06 and twice with dielectric-dependent PBE0, 6 runs (120 atoms): 412 to 1,030 s each on 16 vCPUs (AMD EPYC, Intel Xeon).", "melt and quench of the insulator on the channel with PET-MAD, 10 runs (288 atoms): 1,038 to 1,662 s each on 16 vCPUs (AMD EPYC).", "r²SCAN relaxation of the stack in the DFT code, 10 runs (384 atoms): 211 to 889 s each on 16 vCPUs (AMD EPYC, Intel Xeon)."]}